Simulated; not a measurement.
{"formula": "Zr6VRu5", "space_group": "Immm", "property": "electric field gradients and quadrupole couplings", "method": {"name": "r²SCAN", "program": "dft", "known_error": "In our tests on 74 crystals, none a known magnet or with a U, 83 quadrupole couplings lay typically 10% from the measured ones, but small ones can be far off, and in four salts with nearly degenerate d orbitals Fe's Mössbauer splittings were mostly 1.6 to 3 times too large."}, "notes": ["The gradients are for atoms at rest. Vzz is the tensor's principal value of largest size. A coupling is the size of eQVzz/h, for the isotope's tabulated quadrupole moment Q (Stone, IAEA, INDC(NDS)-0833, 2021). A site's number counts its element's sites in the structure's order.", "The gradients are those of the magnetic state, whose order, uneven filling of the orbitals or slight distortion can give a site a gradient or an asymmetry that the structure's symmetry forbids. Where it makes a site's atoms differ, the largest is given. An NQR line leaves out the hyperfine field of that order, which would split it.", "The remaining notes are on the crystal's structure and ground state.", "r²SCAN can give a metal moments that are too large, or that the real one lacks, and can choose the wrong order."], "caution": "Some of these results are doubtful; see the notes after them.", "structure": {"cell": {"a": 4.631, "b": 6.556, "c": 13.898}, "sites": [["Zr", "4g", 0, 0.2551, 0], ["Zr", "8l", 0, 0.2475, 0.3313], ["V", "2b", 0, 0.5, 0.5], ["Ru", "2c", 0.5, 0.5, 0], ["Ru", "4i", 0, 0, 0.1648], ["Ru", "4j", 0.5, 0, 0.3326]], "relaxed_in": "r²SCAN", "starting_structure": "a calculated one from the Alexandria database"}, "values": {"sites": {"Zr1": {"Vzz_1e21_V_per_m2": -2.79, "asymmetry": 0.81, "isotope": "91Zr", "quadrupole_coupling_size_MHz": 11.9, "highest_NQR_line_MHz": 3.24}, "Zr2": {"Vzz_1e21_V_per_m2": 2.99, "asymmetry": 0.17, "isotope": "91Zr", "quadrupole_coupling_size_MHz": 12.7, "highest_NQR_line_MHz": 3.79}, "V": {"Vzz_1e21_V_per_m2": 0.37, "asymmetry": 0.95, "Vzz_axis": "along a", "isotope": "51V", "quadrupole_coupling_size_MHz": 0.461, "highest_NQR_line_MHz": 0.089}, "Ru1": {"Vzz_1e21_V_per_m2": -4.97, "asymmetry": 0.12, "isotope": "101Ru", "quadrupole_coupling_size_MHz": 55.3, "highest_NQR_line_MHz": 16.5}, "Ru2": {"Vzz_1e21_V_per_m2": 2.37, "asymmetry": 0.23, "isotope": "101Ru", "quadrupole_coupling_size_MHz": 26.3, "highest_NQR_line_MHz": 7.82}, "Ru3": {"Vzz_1e21_V_per_m2": 0.39, "asymmetry": 0.71, "isotope": "101Ru", "quadrupole_coupling_size_MHz": 4.35, "highest_NQR_line_MHz": 1.21}}}, "ground_state": {"method": "r²SCAN", "program": "dft", "energy_above_hull_meV_per_atom": 4, "magnetic_order": "antiferromagnetic"}, "notes_on_the_results": {"notes": ["At V, a coarser mesh of k-points changes the gradient by 5%.", "By Löwdin's projections, V's d orbitals hold 3.87 electrons, and dxy + dx²−y² − (dxz + dyz)/2 − dz² is +0.01, with z along the axis of Vzz. These counts move charge from anions to cations, so they compare only between sites with like neighbours, and to about 0.03 electron. A positive imbalance makes Vzz more positive, but uneven p orbitals, which aren't counted, often outweigh it.", "At Zr1, Zr2, Ru1, Ru2 and Ru3, a coarser mesh of k-points may change the gradient by up to a quarter, or by 0.04 × 10²¹ V/m² where it is small.", "Where the asymmetry is near 1, Vzz's sign and axis say little."]}, "run_times": {"this_property": ["r²SCAN single point with electric field gradients, 2 runs (24 atoms, spin-polarised): 2.7 min (288 k-points) and 4.7 min (525 k-points) on 16 vCPUs (AMD EPYC).", "r²SCAN single point (24 atoms, 240 k-points, spin-polarised): 2.8 min on 16 vCPUs (AMD EPYC).", "Together these used 2.7 vCPU-hours."]}}